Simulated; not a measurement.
{"property": "capture of carriers at a defect's level", "host": "monoclinic HfO₂", "formula": "HfO2", "space_group": "P2_1/c", "defect": "Lu on a site of Hf next to Lu on a site of Hf", "symbol": "Lu_Hf–Lu_Hf", "level": "(-1/-2)", "method": "Every value is calculated by DFT, and not measured, in our plane-wave PAW DFT code. Each is under its method's name: the screened hybrid HSE06; DD-r²SCAN, which is r²SCAN with a share of 1/ε∞ = 0.22 of unscreened exact exchange; the middle-range hybrid HISS; or plain r²SCAN, whose gap is too narrow. The cell has 144 sites, on r²SCAN's lattice, with one mean-value k-point and smooth cutoffs centred on 510 eV (HSE06 and HISS) and 540 eV (DD-r²SCAN and r²SCAN). Each charge's start came from a search of many sites, shapes and spins in r²SCAN and HSE06, on an earlier build. HSE06 relaxed those starts. To find two states that a downhill path joins, one charge's structure is then given the other charge and relaxed. Each method relaxed both states at those spins, and followed each along the line through the minima, with closed shells kept unpolarised. Lower electronic states were searched for at both minima's structures, and not at the other points. The points take a looser SCF tolerance than the default, which moved a test's energy by under 0.2 meV. Where the carrier leaves its orbital on the defect, the difference of the two curves is extended as a straight line. Levels have Kumagai and Oba's correction (Phys. Rev. B 89, 195205), and count from that method's own band edges. The ions beyond the cell are added, as a second vibration that a point charge displaces, to the relaxation energies, Huang–Rhys factors, light, barriers and cross-sections. Cross-sections follow Alkauskas, Yan and Van de Walle (Phys. Rev. B 90, 075202), on each method's anharmonic curves. All take HSE06's electron–phonon coupling with the bands within 26 meV of the edge, uncorrected for the cell's charge, and a point charge's Sommerfeld factor at HSE06's harmonic mean mass. That analysis is by our own code. There is no spin–orbit coupling, dispersion term, vibrational entropy or narrowing of the gap by vibrations.", "lab_check": {"result": "This kind missed most of the marks that were set before it was compared with measurements. Only its levels passed. The figures are HSE06's, mostly for Si, Ge and GaN, and no gate oxide or silicon nitride was checked.", "levels": "Passed in HSE06 and DD-r²SCAN, and missed in the other two. 55 of 57 were found, and missed by 0.13 eV on average (10% of the gap), and by up to 0.67. DD-r²SCAN's missed by 0.13, HISS's by 0.18 and r²SCAN's by 0.28. Differences within a host missed by 0.14 eV, which is 90% of their mean size, though those over 0.2 eV had the right sign in 93% of pairs. The only three in oxides (Ga₂O₃ and ZnO) were all about 0.4 eV too shallow (34 to 71% of their depth). HSE06's gaps of GaN and AlN are 8% too narrow, and the other hybrids' 5 to 16% too wide. Oxides' gaps may be further off.", "relaxation_energies": "Missed. 20 were too large by 0.17 eV on average (53% of the measured mean), as an offset and not a factor, and the other hybrids' were larger still. In GaN about 0.07 eV of that comes from how the measured ones are defined. Changes within a host were good to 28%, and those over 0.1 eV had the right sign in 96% of pairs. Ten phonon energies were 37% too low, largely as they leave out the ions beyond the cell.", "light": "Missed. All 16 energies were too low, by 0.45 eV on average (17%; DD-r²SCAN's missed by 12% and HISS's by 11%) and by up to 1.3 in ZnO, though changes over 0.2 eV within a host all had the right sign. Ten widths in GaN were within 11% on average, but their order was unreliable.", "cross_sections": "Missed badly. 30 of 44 got a value. The 16 that release under three times their relaxation energy were off by a median factor of 10, and by up to 10⁵. The other 14 were off by a median factor of about 6,000, and by up to 10¹⁰ or more, nearly all too low, as were all 7 at attractive centres.", "barriers": "Missed. The cross-sections' own had a value for only 11, which missed by 0.02 eV on average, or as much as their size. Of the 16 classical barriers on the curves, 8 were under 0.1 eV, and the rest were 0.12 to 2.3 eV. So a high barrier or a small cross-section here doesn't show that the real capture is slow."}, "known_error": "A random sample, of 69 levels of 25 defects, was repeated in HSE06 in a cell about twice as large, at one k-point. In gaps over 2 eV the levels moved by 0.3% of the gap on average, the relaxation energies by 1.5% of their mean and the barriers by 5% of theirs. In narrower gaps those were 1.3%, 7% and 27%, the last mostly in a few cases. Cross-sections typically moved under twofold, but at worst by over 10⁵ (in Ge). By the later, fuller set of those repeats, about one in nine distances between the minima, and one in seven Huang–Rhys factors, moved by 10% or more. Searching 26 crossings in all coordinates changed their barriers by about 20% of their mean, and lowered 5 by over 0.1 eV. In a small cell, VASP's HSE06 repeated 172 sums of the two relaxation energies to 0.3% of their mean in the wider gaps, and to 0.5% in the narrower. In one more it ended in another electronic state, and was 55% higher. A barrier that rests on an extended curve is rough. Searching 61 defects again, with three times the random moves, found a lower state at 7 of their 183 stable charges (4%).", "definitions": "Q is the mass-weighted distance along the straight line from the higher charge's minimum (x = 0) to the lower's (x = 1). A charge's relaxation energy is its energy at the other's structure above its own minimum. Its phonon energy is from the cell's curvature along Q about that minimum, and its Huang–Rhys factor counts the phonons in its relaxation. A barrier on the curves is the least classical energy at which the two states meet, with the carrier at its band's edge. Tunnelling or a crossing off the line can make a real activation energy far lower, and a repulsive centre's field adds to it. Marcus's is (released − λ)²/4λ, for the mean relaxation energy λ, where the two are within twofold. A capture is inverted if it releases more than the final charge's relaxation energy. Light's energies are vertical ones, between the level and that band's edge. They're given where they lie in the gap and both charges keep the carrier on the defect, and don't show that it glows. A width is at half height, for a Gaussian. It takes one vibration along the line for all those in the cell, and so is narrower than they would give wherever soft and stiff ones both take part. A cross-section is for direct capture by many phonons alone, into one final structure, and is the coefficient over √(3kT/m), with the density-of-states mass. It leaves out capture through excited or hydrogen-like states, other vibrations, Auger capture and light, so a real one can be far larger. The carrier is taken to be in its band, though many oxides trap holes by themselves. A host's atom between the sites, with an empty site beside it, has sometimes just swung aside by about 1 Å, with its bonds whole. A small v is a vacancy.", "notes_with_values_in_HSE06_unless_they_name_another_method": ["In this host HSE06 traps a hole with no defect, about 0.11 eV from its band's edge. So a defect binds one only by as much as its level is deeper than that.", "Some of these results are doubtful; see the notes after them."], "band_gap_eV": {"HSE06": 5.72, "DD-r²SCAN": 6.58, "HISS": 6.58, "r²SCAN": 4.59}, "level_above_valence_band_eV": {"HSE06": 0.69, "DD-r²SCAN": 1.17, "HISS": 1.22, "r²SCAN": 0.26}, "distance_between_the_minima_u½Å": {"HSE06": 3.4, "DD-r²SCAN": 3.62, "HISS": 3.77, "r²SCAN": 0.72}, "longest_move_of_an_atom_Å": {"HSE06": 0.16, "DD-r²SCAN": 0.17, "HISS": 0.18, "r²SCAN": 0.03}, "part_of_each_relaxation_energy_from_ions_beyond_the_cell_eV": 0.28, "states": [{"charge": -1, "net_spin_μB": 1, "structure_in_HSE06": "One Lu lies on a 7-fold site of Hf, with 7 O at 2.14 to 2.34 Å. One Lu lies on a 7-fold site of Hf, with 7 O at 2.15 to 2.33 Å. Those two atoms are 3.97 Å apart.", "relaxation_is_a_rough_one_from_an_extended_curve_in": "HSE06, DD-r²SCAN, HISS and r²SCAN", "relaxation_energy_eV": {"HSE06": 0.96, "DD-r²SCAN": 1.19, "HISS": 1.31, "r²SCAN": 0.32}, "phonon_energy_meV": {"HSE06": 23, "DD-r²SCAN": 25, "HISS": 25, "r²SCAN": 25}, "Huang_Rhys_factor": {"HSE06": 32.0, "DD-r²SCAN": 40.0, "HISS": 44.0, "r²SCAN": 4.9}}, {"charge": -2, "net_spin_μB": 0, "structure_in_HSE06": "One Lu lies on a 7-fold site of Hf, with 7 O at 2.14 to 2.34 Å. One Lu lies on a 7-fold site of Hf, with 7 O at 2.14 to 2.32 Å. Those two atoms are 3.98 Å apart.", "relaxation_energy_eV": {"HSE06": 1.26, "DD-r²SCAN": 1.38, "HISS": 1.48, "r²SCAN": 0.34}, "phonon_energy_meV": {"HSE06": 27, "DD-r²SCAN": 28, "HISS": 28, "r²SCAN": 31}, "Huang_Rhys_factor": {"HSE06": 39.0, "DD-r²SCAN": 43.0, "HISS": 47.0, "r²SCAN": 5.4}}], "electron_capture": {"reaction": "Lu_Hf–Lu_Hf(-1) + e⁻ → Lu_Hf–Lu_Hf(-2)", "centre": "repulsive", "energy_released_eV": {"HSE06": 5.03, "DD-r²SCAN": 5.41, "HISS": 5.36, "r²SCAN": 4.32}, "barrier_rests_on_an_extended_curve_in": "r²SCAN", "barrier_on_the_curves_eV": {"HSE06": "over 2.5", "DD-r²SCAN": "over 2.5", "HISS": "over 2.5", "r²SCAN": "over 2.5"}, "Marcus's_barrier_eV": {"HSE06": "over 2.5", "DD-r²SCAN": "over 2.5", "HISS": "over 2.5", "r²SCAN": "over 2.5"}, "emitted_light_eV": {"HSE06": 3.77, "DD-r²SCAN": 4.03, "HISS": 3.88, "r²SCAN": 3.98}, "its_width_at_0_K_eV": {"HSE06": 0.53, "DD-r²SCAN": 0.54, "HISS": 0.55, "r²SCAN": 0.38}, "doubts_on_the_cross_section": "In HSE06 the capture releases over three times its relaxation energy, where one vibration gives far too little, and other routes usually take over. The coupling along the line is very weak, as it is where symmetry forbids it, so other vibrations, or a band just past the edge, may carry the capture.", "direct_multiphonon_cross_section_at_300_K_cm²": {"HSE06": "under 1e-24", "DD-r²SCAN": "under 1e-24", "HISS": "under 1e-24", "r²SCAN": "under 1e-24"}, "in_HSE06": {"coupling_eV_per_u½Å": 0.0031, "coupling_taken_at": "Lu_Hf–Lu_Hf(-1)", "Sommerfeld_factor_at_300_K": 0.009}}, "hole_capture": {"reaction": "Lu_Hf–Lu_Hf(-2) + h⁺ → Lu_Hf–Lu_Hf(-1)", "centre": "attractive", "energy_released_eV": {"HSE06": 0.69, "DD-r²SCAN": 1.17, "HISS": 1.22, "r²SCAN": 0.26}, "barrier_rests_on_an_extended_curve_in": "HSE06, DD-r²SCAN, HISS and r²SCAN", "barrier_on_the_curves_eV": {"HSE06": 0.02, "DD-r²SCAN": 0.0, "HISS": 0.0, "r²SCAN": 0.0}, "Marcus's_barrier_eV": {"HSE06": 0.04, "DD-r²SCAN": 0.0, "HISS": 0.01, "r²SCAN": 0.0}, "absorbed_light_that_frees_the_carrier_eV": {"HSE06": 1.94, "DD-r²SCAN": 2.55, "HISS": 2.7, "r²SCAN": 0.61}, "doubts_on_the_cross_section": "A value over 1.4e-14 cm² passes what s-wave scattering allows at 300 K, so it only shows that the capture is very fast.", "direct_multiphonon_cross_section_at_300_K_cm²": {"HSE06": 3e-12, "DD-r²SCAN": 6.7e-12, "HISS": 6.5e-12, "r²SCAN": 4.9e-13}, "its_range_among_the_hybrids_in_decades": 0.3, "in_HSE06": {"coupling_eV_per_u½Å": 0.068, "coupling_taken_at": "Lu_Hf–Lu_Hf(-1)", "Sommerfeld_factor_at_300_K": 30.0, "coefficient_at_300_K_cm³_per_s": 2e-05, "cross_section_cm²": {"150 K": 5.9e-12, "450 K": 2e-12}, "its_activation_energy_near_300_K_eV": -0.03}}, "agreement_between_methods": {"the_level_lies": {"in the gap's lower half": "HSE06, DD-r²SCAN, HISS and r²SCAN"}, "the_lower_barrier_on_the_curves_is": {"the hole's": "HSE06, DD-r²SCAN, HISS and r²SCAN"}, "the_electron's_capture_is": {"inverted": "HSE06, DD-r²SCAN, HISS and r²SCAN"}, "the_hole's_capture_is": {"not inverted": "HSE06, DD-r²SCAN, HISS and r²SCAN"}, "range_of_λ_among_the_hybrids_as_percent_of_its_mean": 23}, "atoms_in_HSE06": {"orbital_that_takes_the_carrier": "By Löwdin's projections at x = 0.5 and one k-point, which can make like atoms differ, it has 51% on O12 (mostly p), 10% on O4 (mostly p), 6% on O13 (mostly p), 6% on O2 (mostly p) and 5% on O16 (mostly p), and 6% on the half of the atoms that is furthest from the defect.", "bonds_and_near_distances_that_change_most_Å_from_-1_to_-2": ["Hf2–O12 2.166 → 2.006", "Hf2–O17 2.131 → 2.264", "Hf1–O12 2.150 → 2.038", "Hf1–O14 2.179 → 2.279", "Hf1–O15 2.107 → 2.203", "O12–Lu2 2.326 → 2.238"], "columns": "atom | place at x = 0, in Å from the defect's middle | move to x = 1, in Å | moments at x = 0 and 1, in μB | Bader charges likewise", "nearest_atoms": ["Lu1 | -0.22 1.46 1.32 | 0.00 0.01 0.01 | 0.00 0.00 | 2.23 2.23", "Lu2 | 0.22 -1.46 -1.32 | 0.00 -0.04 0.04 | 0.01 0.00 | 2.24 2.23", "O1 | 1.00 3.05 0.57 | -0.01 0.03 0.01 | 0.00 0.00 | -1.37 -1.37", "O2 | 1.42 -3.12 -1.97 | 0.01 0.00 -0.06 | 0.04 0.00 | -1.35 -1.37", "O3 | 2.06 -0.41 -0.93 | -0.01 -0.02 -0.03 | 0.00 0.00 | -1.37 -1.37", "O4 | 1.55 0.26 1.68 | 0.06 0.13 -0.02 | 0.08 0.00 | -1.33 -1.37", "O5 | -0.96 0.00 -0.12 | -0.01 0.02 0.00 | 0.01 0.00 | -1.41 -1.41", "O6 | -0.47 0.01 -2.78 | 0.00 -0.01 0.01 | 0.00 0.00 | -1.41 -1.41", "O7 | 0.57 2.16 3.29 | -0.01 0.00 0.02 | 0.00 0.00 | -1.36 -1.37", "O8 | -1.84 2.65 2.36 | 0.00 0.00 0.01 | 0.00 0.00 | -1.42 -1.42", "O9 | -1.35 -2.71 -0.22 | -0.06 0.01 -0.03 | 0.00 0.00 | -1.42 -1.42", "O10 | -0.94 -2.60 -2.96 | 0.00 -0.01 -0.01 | 0.00 0.00 | -1.42 -1.42", "O11 | -1.36 -0.12 2.57 | 0.01 0.01 0.00 | 0.00 0.00 | -1.41 -1.41", "O12 | 1.07 -2.23 0.70 | -0.07 0.02 -0.01 | 0.74 0.00 | -0.88 -1.37", "Hf1 | 2.85 -1.04 0.91 | -0.15 -0.06 -0.01 | 0.00 0.00 | 2.74 2.75", "Hf2 | -0.30 -3.77 1.37 | 0.09 0.09 -0.04 | 0.01 0.00 | 2.76 2.75", "O13 | 1.51 -4.73 1.57 | 0.00 -0.07 0.06 | 0.05 0.00 | -1.34 -1.37", "O14 | 3.90 -0.04 2.53 | -0.01 -0.02 0.01 | 0.00 0.00 | -1.41 -1.41", "O15 | 4.37 0.05 -0.07 | -0.04 -0.03 0.00 | 0.00 0.00 | -1.40 -1.41", "O16 | 0.52 -3.03 3.21 | 0.00 -0.03 0.05 | 0.03 0.00 | -1.35 -1.36", "O17 | -1.30 -5.25 2.54 | 0.00 -0.01 0.00 | 0.00 0.00 | -1.41 -1.41"]}, "curves_in_HSE06": {"columns": "x | Q in u½Å | the cell's energy in eV above its own minimum, of Lu_Hf–Lu_Hf(-1) | of Lu_Hf–Lu_Hf(-2). Brackets mark a point that the curve leaves out, as one charge's electrons are changing their state there or before it, and a dash one that wasn't obtained.", "points": ["-1.72 | -5.84 | 2.608 | 6.767", "-1.28 | -4.34 | 1.408 | 4.797", "-0.85 | -2.90 | 0.611 | 3.217", "-0.45 | -1.53 | 0.165 | 2.004", "0.00 | 0.00 | 0.000 | 0.973", "0.25 | 0.85 | 0.045 | 0.555", "0.50 | 1.70 | 0.160 | 0.251", "0.75 | 2.55 | (0.286) | 0.064", "1.00 | 3.40 | (0.350) | 0.000", "1.37 | 4.66 | (0.518) | 0.149", "1.74 | 5.92 | (0.966) | 0.613", "2.11 | 7.16 | (1.744) | 1.415", "2.48 | 8.42 | – | 2.618"]}, "host_crystal": {"primitive_cell_Å": ["5.1136 0.0000 -0.0068", "0.0000 5.1816 0.0000", "-0.8647 0.0000 5.2237"], "supercell_matrix": [[-1, 2, -1], [1, 2, 1], [2, -1, -1]], "nearest_image_Å": 12.4, "means_over_directions_in_r²SCAN": {"optical_permittivity": 4.55, "static_permittivity": 17.6, "mean_longitudinal_optical_phonon_meV": 83}, "masses_of_one_band_and_valley_in_HSE06": {"electron": {"density_of_states": 1.6, "harmonic_mean": 1.3}, "hole": {"density_of_states": 3.1, "harmonic_mean": 2.7}}}, "notes_on_the_results": {"notes_with_values_in_HSE06_unless_they_name_another_method": ["This Lu_Hf–Lu_Hf(-1) lies 0.17 eV above the lowest that was found at that charge, and so is metastable. The level between the two charges' lowest states is at 0.86 eV from the valence band's edge.", "Lu_Hf–Lu_Hf(-1) is never the lowest charge (a negative U), by at least 0.32 eV: 0 and -2 are equal at 1.18 eV from the valence band's edge.", "In the search for starts this pair at -2 lay above its separated parts at every Fermi level, so there it isn't bound, and would last only while they can't move.", "In DD-r²SCAN the carrier changes its orbital on the defect between the minima. The curves keep to one orbital, so barriers beyond that change are less sure."]}, "run_times": ["HSE06 relaxation and search for lower electronic states in our DFT code, 4 runs (144 atoms): 29 to 67 s each on one H100.", "HSE06 in our DFT code: both charges' relaxations, the points of both curves, and the searches for lower electronic states (144 atoms): 272 s on one H100.", "HSE06 relaxation of the perfect supercell, and band edges in the primitive cell, in our DFT code (144 atoms): 19 s on one H200.", "HSE06 electron–phonon couplings with the band edges in our DFT code (144 atoms): 199 s on one H100.", "DD-r²SCAN in our DFT code: both charges' relaxations, the points of both curves, and the searches for lower electronic states (144 atoms): 323 s on one H100.", "DD-r²SCAN relaxation of the perfect supercell, and band edges in the primitive cell, in our DFT code (144 atoms): 17 s on one H200.", "HISS in our DFT code: both charges' relaxations, the points of both curves, and the searches for lower electronic states (144 atoms): 368 s on one H100.", "HISS relaxation of the perfect supercell, and band edges in the primitive cell, in our DFT code (144 atoms): 49 s on one H200.", "r²SCAN in our DFT code: both charges' relaxations, the points of both curves, and the searches for lower electronic states (144 atoms): 1,080 s on 32 vCPUs (Intel Xeon 6975P-C).", "r²SCAN relaxation of the perfect supercell, and band edges in the primitive cell, in our DFT code (144 atoms): 20 s on 32 vCPUs (AMD EPYC)."]}